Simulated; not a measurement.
{"formula": "Ba3Al4O9", "space_group": "P-1", "property": "point defect", "of": {"defect": "Ti on Al's site", "site": ["Al", "2i", 0.2607, 0.7221, 0.433]}, "method": {"name": "HSE06 supercell at one k-point, with the atoms held where r²SCAN left them after a search in PBEsol, and corrected for its size", "program": "VASP 6.6.1, with our DFT code for the band gap and the permittivities, and pydefect 0.10.1 for the correction", "known_error": "Twenty donors' levels were 0.13 eV from measured ones on average, but the eight deeper than 0.1 eV were 0.3 off and the worst 1.2."}, "notes": ["Where Ti has a partly filled d or f shell, its levels are less sure, since its structures and spins come from semilocal functionals, and a hybrid too can misplace such a shell.", "Only the nearest neighbours are listed, so longer bonds may be left out.", "The remaining notes are on the crystal's structure and ground state.", "The gap in r²SCAN is typically 20 to 30% too narrow, by our tests."], "caution": "Some of these results are doubtful; see the notes after them.", "structure": {"cell": {"a": 6.934, "b": 8.154, "c": 9.764, "alpha": 85.05, "beta": 73.61, "gamma": 73.7}, "sites": [["Ba", "2i", 0.0485, 0.0545, 0.1945], ["Ba", "2i", 0.1764, 0.5607, 0.1523], ["Ba", "2i", 0.3032, 0.2176, 0.4627], ["Al", "2i", 0.2607, 0.7221, 0.433], ["Al", "2i", 0.3338, 0.5581, 0.7323], ["Al", "2i", 0.414, 0.1848, 0.8057], ["Al", "2i", 0.4339, 0.8225, 0.9112], ["O", "2i", 0.0386, 0.7902, 0.371], ["O", "2i", 0.2044, 0.6995, 0.6196], ["O", "2i", 0.2317, 0.382, 0.7913], ["O", "2i", 0.2809, 0.0292, 0.8796], ["O", "2i", 0.2953, 0.6813, 0.8825], ["O", "2i", 0.3101, 0.2308, 0.1939], ["O", "2i", 0.3985, 0.5183, 0.3546], ["O", "2i", 0.4162, 0.7982, 0.0947], ["O", "2i", 0.4236, 0.8656, 0.3731]], "relaxed_in": "r²SCAN", "starting_structure": "a guess, made by putting other elements into another crystal's structure, and relaxing or resizing it with learned potentials"}, "values": {"host_band_gap_eV": 5.42, "stable_charges": [1, 0], "further_charges_may_be_stable": true, "transition_levels": [{"charges": "+1/0", "above_valence_band_eV": 4.47, "below_conduction_band_eV": 0.95}]}, "ground_state": {"method": "r²SCAN", "program": "our DFT code", "energy_above_hull_meV_per_atom": 0, "magnetic_order": "none"}, "notes_on_the_results": {"notes": ["Charges from +1 to −1 were calculated, in a supercell of 96 atoms whose images lie 12.1 Å apart. There, at one mean-value k-point, away from Γ, VASP relaxed 14 defect structures with PBEsol, and then, with r²SCAN, the best at each charge that the defect held. A relaxation stops, often at its first step in the second functional, once it is predicted to gain under 4 meV more in the first or 8 meV in the second, and that gain is counted. One that runs out of steps may have up to 50 meV left. The size correction (after Kumagai and Oba) uses a static permittivity of 8.7 to 10.1 by axis. Of three sites it is on the one that is lowest at a charge of +1, by 0.31 and 0.36 eV in PBEsol. Its other charges were started only there, and on another site its levels may differ. Of the four sites that Al has, only three were calculated.", "VASP then ran HSE06 on two of the defect's structures and on the perfect cell, with the atoms held. Those are the states that were stable in r²SCAN or might become so, with any other spin that lay lowest in PBEsol but that neither of the two could hold, and the hybrid hasn't tested any other charge. The valence-band top is the perfect cell's highest level, moved by r²SCAN's step from its k-point to the true top, and the gap of 5.4 eV is HSE06's by our DFT code.", "As the Fermi level rises through the gap, the defect's charge goes from +1 to 0. (+1/0) lies 4.47 eV above the valence-band top and 0.95 eV below the conduction-band bottom. No negative state was found to be stable in the gap (but no starting structure put a second electron into the first one's distortion).", "Counting from the valence-band top, the study from r²SCAN's energies, in the same gap, has (+1/0) at 3.64 eV. That study's energy at a charge of 0 isn't plain r²SCAN's, whose self-interaction tends to spread a carrier. The trapped electron's energy is taken from its orbital, as calculated in the same structure without that carrier. Not all of that study's levels are settled.", "At a charge of +1, it has 4 O at 1.78 to 1.87 Å, where Al had 4 O at 1.74 to 1.80 Å. At a charge of 0, with one unpaired electron and 95% of the atoms' spin on one Ti, it has 4 O at 1.83 to 1.98 Å, where Al had 4 O at 1.74 to 1.80 Å.", "With self-interaction taken out, the study in r²SCAN traps an electron 1.78 eV from the conduction-band bottom, at a charge of 0. Methods can differ by half an eV or more on such a carrier, even on one structure.", "HSE06 often makes so wide a gap too narrow, by a few tenths of an eV or, in the widest, by over 2 eV, so levels may lie further from one edge or both than is given, and one just inside the true gap may be missed."]}, "run_times": {"this_property": ["Our DFT code, r²SCAN single point (32 atoms, 24 k-points): 9 s on 16 vCPUs (AMD EPYC).", "Our DFT code, HSE06 single point with band energies (32 atoms, 12 k-points, bands at 1 k-point): 2.8 min on 16 vCPUs (AMD EPYC).", "Our DFT code, r²SCAN single point with band energies (32 atoms, 48 k-points, bands at 4 k-points): 15 s on 16 vCPUs (AMD EPYC).", "Our DFT code, r²SCAN DFPT Γ-point phonons, permittivity and Born charges with their ground state (32 atoms, 24 k-points, further k-points of its own for the field's response): 89 s on 16 vCPUs (AMD EPYC).", "pydefect, finite-size charge corrections, 21 runs: 2 to 4 s each on 4 vCPUs, summing to 55 s.", "Its runs, timed or not, include those on the perfect crystal, and the semilocal search for the defect's structures."]}}